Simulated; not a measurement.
{"formula": "Na3In3GeO8", "space_group": "R-3m", "property": "effective masses", "method": {"name": "r²SCAN without spin–orbit coupling or phonons, as the bare bands' conductivity masses, averaged over each edge's carriers at 300 K", "program": "The DFT code and BoltzTraP2 26.3.1", "known_error": "We have no test on bands as narrow as its holes', whose masses depend strongly on the functional, and whose real carriers often hop as small polarons, while in our tests the electrons' masses of 12 semiconductors were 8% off HSE06's."}, "notes": ["A carrier's mass is the harmonic mean over directions.", "The distance to the next band is the least at one k-point, among the states within 0.1 eV of the edge.", "Values are capped at 50 mₑ. A heavier mass is only rough, and the interpolation's noise can make it far too light.", "The remaining notes are on the crystal's structure and ground state.", "The gap in r²SCAN is typically 20 to 30% too narrow, by our tests."], "structure": {"cell": {"a": 6.32, "c": 16.417}, "sites": [["Na", "9d", 0.5, 0, 0.5], ["In", "9e", 0.5, 0, 0], ["Ge", "3a", 0, 0, 0], ["O", "6c", 0, 0, 0.2629], ["O", "18h", 0.1483, 0.8517, 0.0651]], "relaxed_in": "r²SCAN", "starting_structure": "a calculated one from the Alexandria database"}, "values": {"electron_mass_mₑ": 0.33, "electron_masses_by_direction_mₑ": {"in the ab plane": 0.3, "along c": 0.43}, "electron_density_of_states_mass_mₑ": 0.33, "effective_density_of_conduction_states_at_300_K_per_cm3": 4.8e+18, "conduction_bottom_at": "Γ", "distance_to_the_next_conduction_band_eV": 3.44, "hole_mass_mₑ": 3.2, "hole_masses_by_direction_mₑ": {"in the ab plane": 2.1, "along c": "over 50"}, "hole_density_of_states_mass_mₑ": 7.6, "effective_density_of_valence_states_at_300_K_per_cm3": 5.2e+20, "valence_top_at": "Γ", "distance_to_the_next_valence_band_eV": 0.01}, "ground_state": {"method": "r²SCAN", "program": "dft", "energy_above_hull_meV_per_atom": 34, "magnetic_order": "none"}, "notes_on_the_results": {"notes": ["Holes, whose edge lies at Γ: 2.14 mₑ in the ab plane and 96 along c, with a harmonic mean of 3.17. Their density-of-states mass, with all bands and valleys, is 7.55 mₑ. At the edge's own wavevector, the next band lies 0.04 eV lower. Among the states within 0.1 eV of the edge, that vertical distance falls to about 0.01 eV."]}, "run_times": {"this_property": ["r²SCAN single point with band energies, 2 runs (15 atoms, 4×4×4 k-mesh): 8 s (bands at 22 k-points) and 9 s (bands at 40 k-points) on 4 vCPUs (Intel Xeon).", "r²SCAN single point with band energies, 4 runs (15 atoms, 4×4×4 k-mesh): from 9 s (bands at 177 k-points) to 16 s (bands at 320 k-points) on 16 vCPUs (Intel Xeon), summing to 51 s.", "BoltzTraP2, band interpolation and Boltzmann transport (15 atoms, 6 bands, 458 irreducible k-points): 21 s on 4 vCPUs (AMD EPYC).", "Together these used 16 vCPU-minutes."]}}